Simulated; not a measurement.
{"formula": "Ba2MnS3", "space_group": "Pnma", "property": "effective masses", "method": {"name": "r²SCAN+rVV10 without spin–orbit coupling or phonons, as the bare bands' conductivity masses, averaged over each edge's carriers at 300 K", "program": "The DFT code and BoltzTraP2 26.3.1", "known_error": "We have no test on magnets or on bands as narrow as its holes', whose masses depend strongly on the functional, and whose real carriers often hop as small polarons."}, "notes": ["A carrier's mass is the harmonic mean over directions.", "The distance to the next band is the least at one k-point, among the states within 0.1 eV of the edge.", "The masses are averaged over magnetic domains.", "The moments are held in their order, which a real crystal may have lost at 300 K. Another order, even of nearly the same energy, can halve or double a heavy mass.", "The remaining notes are on the crystal's structure and ground state.", "Without a U, the gap in r²SCAN+rVV10 of a compound with moments on an open d shell can be several times too narrow.", "r²SCAN+rVV10 can choose the wrong magnetic order, or give one to a crystal that really has none."], "structure": {"cell": {"a": 8.795, "b": 4.295, "c": 17.057}, "sites": [["Ba", "4c", 0.0814, 0.25, 0.2131], ["Ba", "4c", 0.2417, 0.25, 0.9557], ["Mn", "4c", 0.1267, 0.25, 0.6326], ["S", "4c", -0.0053, 0.25, 0.3989], ["S", "4c", 0.1808, 0.25, 0.7709], ["S", "4c", 0.372, 0.25, 0.5723]], "relaxed_in": "r²SCAN+rVV10", "starting_structure": "a measured one from the Crystallography Open Database"}, "values": {"electron_mass_mₑ": 0.63, "electron_masses_by_direction_mₑ": {"along b": 0.49, "along a": 0.67, "along c": 0.83}, "electron_density_of_states_mass_mₑ": 0.63, "effective_density_of_conduction_states_at_300_K_per_cm3": 1.2e+19, "distance_to_the_next_conduction_band_of_its_spin_eV": 0.13, "hole_mass_mₑ": 4.9, "hole_masses_by_direction_mₑ": {"along c": 2.9, "along a": 4.6, "along b": 20}, "hole_density_of_states_mass_mₑ": 4.3, "effective_density_of_valence_states_at_300_K_per_cm3": 2.2e+20, "distance_to_the_next_valence_band_of_its_spin_eV": 0.0}, "ground_state": {"method": "r²SCAN+rVV10", "program": "dft", "energy_above_hull_meV_per_atom": 0, "magnetic_order": "antiferromagnetic"}, "notes_on_the_results": {"notes": ["The magnetic cell is twice as large as the crystal's primitive cell. That folds the bands, so the next band can be the same one, brought from another wavevector."]}, "run_times": {"this_property": ["r²SCAN+rVV10 single point with band energies, 10 runs (48 atoms, 36 k-points, spin-polarised): from 26 s (bands at 1 k-point) to 4.9 min (bands at 160 k-points) on 16 vCPUs (AMD EPYC), summing to 35 min.", "BoltzTraP2, band interpolation and Boltzmann transport (48 atoms, 26 bands, 473 irreducible k-points): 9 s on 4 vCPUs (Intel Xeon).", "Together these used 9.2 vCPU-hours."]}}